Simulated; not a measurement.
{"formula": "Pb5I2F8", "space_group": "R3m", "property": "Seebeck coefficient against doping and temperature", "of": {"carriers": "electrons"}, "method": {"name": "Boltzmann equation at a constant relaxation time, on HSE06's bands with spin–orbit coupling, as our own script fitted them to its levels and r²SCAN's", "program": "The DFT code and BoltzTraP2 26.3.1", "known_error": "In our only tests with gaps over 1 eV in r²SCAN, on three oxides and TiCoSb, whose gaps reach 2.2 eV, it fell short of all 14 measured coefficients, typically by a third. Our checks add no k-points between the lines that a note describes, so a value can occasionally be off by several times what they show, above all where many bands cross near an edge, as in a supercell."}, "notes": ["Each mass is that of one parabolic band with as many electrons and the same conductivity or Seebeck coefficient.", "While one sign of carrier conducts, the coefficient depends on how the relaxation time changes with energy, and not on its length. The second set of values has scattering in proportion to the density of states, which in doped crystals missed measurements by more, nearly always falling short, and sometimes had the wrong sign.", "The highest power factor is sought among the dopings of 10¹⁷ to 10²¹ per cm³ that give the coefficient the carriers' own sign, and leave the Fermi level within 0.5 eV of the gap.", "Doping only moves the Fermi level in the static crystal's bands, which is crude at 10²¹ per cm³. Phonon drag and polarons are left out, and whether the crystal can be so doped or so heated isn't calculated.", "The remaining notes are on the crystal's structure and ground state.", "Without spin–orbit coupling, the gap in r²SCAN+rVV10 of a halide of Tl or Pb is typically about 10% too narrow.", "With spin–orbit coupling a gap in r²SCAN+rVV10 is usually too narrow, so it needn't be nearer the real one than the gap without."], "caution": "Some of these results are doubtful; see the notes after them.", "values": {"net_doping_per_cm3": [1e+18, 1e+19, 1e+20, 1e+21], "seebeck_coefficient_microvolt_per_K": {"300 K": [-629, -430, -233, -41], "600 K": [-678, -480, -281, -81], "900 K": [-707, -508, -310, -111]}, "seebeck_coefficient_with_scattering_by_density_of_states_microvolt_per_K": {"300 K": [-607, -409, -211, -32], "600 K": [-678, -480, -283, -113], "900 K": [-727, -528, -331, -149]}, "seebeck_coefficient_by_axis_microvolt_per_K": {"a": {"300 K": [-629, -430, -233, -41], "600 K": [-678, -480, -281, -81], "900 K": [-707, -508, -310, -111]}, "c": {"300 K": [null, null, null, null], "600 K": [null, null, null, null], "900 K": [null, null, null, null]}}, "conductivity_over_relaxation_time_1e18_per_ohm_m_s": {"300 K": [0.015, 0.15, 1.5, 10], "600 K": [0.011, 0.11, 1.1, 7.9], "900 K": [0.0088, 0.088, 0.86, 6.7]}, "conductivity_over_relaxation_time_by_axis_1e18_per_ohm_m_s": {"a": {"300 K": [0.023, 0.23, 2.2, 16], "600 K": [0.017, 0.17, 1.6, 12], "900 K": [0.013, 0.13, 1.3, 10]}, "c": {"300 K": [null, null, null, null], "600 K": [null, null, null, null], "900 K": [null, null, null, null]}}, "fermi_level_above_the_conduction_band_bottom_eV": {"300 K": [-0.14, -0.08, -0.01, 0.1], "600 K": [-0.32, -0.2, -0.08, 0.08], "900 K": [-0.52, -0.34, -0.16, 0.06]}, "conductivity_mass_in_electron_masses": {"300 K": [1.8, 1.8, 1.9, 2.7], "600 K": [2.5, 2.5, 2.6, 3.6], "900 K": [3.2, 3.2, 3.3, 4.2]}, "seebeck_mass_in_electron_masses": {"300 K": [2.9, 2.8, 2.7, 1.4], "600 K": [2.1, 2.1, 2.0, 1.4], "900 K": [1.7, 1.7, 1.7, 1.4]}, "highest_power_factor_over_relaxation_time_1e10_W_per_m_K2_s": {"300 K": 8.8, "600 K": 11, "900 K": 11}, "doping_at_that_power_factor_per_cm3": {"300 K": 2e+20, "600 K": 3e+20, "900 K": 4e+20}, "seebeck_coefficient_at_that_power_factor_microvolt_per_K": {"300 K": -180, "600 K": -191, "900 K": -193}, "gap_of_these_bands_eV": 2.97}, "structure": {"cell": {"a": 4.266, "c": 56.711}, "sites": [["Pb", "3a", 0, 0, 0], ["Pb", "3a", 0, 0, 0.0868], ["Pb", "3a", 0, 0, 0.2721], ["Pb", "3a", 0, 0, 0.4694], ["Pb", "3a", 0, 0, 0.5562], ["I", "3a", 0, 0, 0.7072], ["I", "3a", 0, 0, 0.8431], ["F", "3a", 0, 0, 0.1287], ["F", "3a", 0, 0, 0.2283], ["F", "3a", 0, 0, 0.3233], ["F", "3a", 0, 0, 0.4242], ["F", "3a", 0, 0, 0.5985], ["F", "3a", 0, 0, 0.7753], ["F", "3a", 0, 0, 0.9096], ["F", "3a", 0, 0, 0.9601]], "relaxed_in": "r²SCAN+rVV10", "starting_structure": "a calculated one from the Materials Project"}, "ground_state": {"method": "r²SCAN+rVV10", "program": "dft", "energy_above_hull_meV_per_atom": 48, "magnetic_order": "none"}, "notes_on_the_results": {"notes": ["The bands are r²SCAN's, corrected by a fit to HSE06's own levels at 34 k-points. Near the edges the fit misses a point that is left out of it by about 4 meV, on average.", "The bands have a gap of 2.97 eV, against a gap of 2.49 eV in r²SCAN with spin–orbit coupling.", "The sums count the calculated bands' states within 1.2 eV of the band edges, with BoltzTraP2's limit on the Fermi function's argument (fd._FD_XMAX) set to 60. For the second set, our script finds the mean squared velocity at each energy in bins of 0.005 meV, on up to eight randomly shifted k-meshes.", "BoltzTraP2 interpolated the bands from 844 k-points that symmetry leaves distinct, and misses further points near the edges by about 1 meV. The crystal's lattice planes lie up to 18.9 Å apart, so each k-point near a band edge was put on a line of 16 across the zone, at right angles to those planes. As a check, the sums were repeated with lines of half as many, and with a Fourier series that is smoother from one line to the next, each time with other random shifts. That changes the given tables of Seebeck coefficients and conductivities by 1% or less, with a coefficient's size taken as at least 86 μV/K and at most 500. The values along an axis are null wherever it conducts under 2% as well as the best, since the fit's errors of a few meV can exceed the bands' own dispersion along it.", "The values without an axis are for grains of all orientations side by side. It can conduct under 5% as well along c as it does at best, so the coefficient there is of little use.", "The remaining notes are on the crystal's structure and ground state.", "The crystal's strongest bonds, judged by their lengths, formed layers before its relaxation, and now form a three-dimensional network."]}, "run_times": {"this_property": ["r²SCAN single point, 2 runs (15 atoms): 13 s (49 k-points) and 20 s (169 k-points) on 4 vCPUs (AMD EPYC).", "r²SCAN single point with band energies, 2 runs (15 atoms, 49 k-points): 18 s (bands at 19 k-points) and 26 s (bands at 29 k-points) on 4 vCPUs (AMD EPYC).", "r²SCAN+SOC single point with band energies, 5 runs (15 atoms, 49 k-points): from 9 s (bands at 6 k-points) to 45 s (bands at 56 k-points) on 16 vCPUs, summing to 2.2 min.", "Gaussian-process model of a hybrid's correction to the bands, 3 runs: 1 s each on 4 vCPUs (AMD EPYC), summing to 3 s.", "HSE06+SOC single point with band energies, 3 runs (15 atoms, 16 k-points, light settings): from 1.9 min (bands at 9 k-points) to 3.9 min (bands at 12 k-points) on 32 vCPUs, summing to 8.8 min.", "r²SCAN+SOC single point with band energies, 8 runs (15 atoms, 49 k-points, bands at 94 k-points): 35 s to 3.5 min each on 16 vCPUs, summing to 17 min.", "BoltzTraP2, band interpolation and Boltzmann transport, 3 runs (15 atoms): from 10 s (14 bands, 428 irreducible k-points) to 48 s (16 bands, 844 irreducible k-points) on 4 vCPUs (AMD EPYC), summing to 1.7 min.", "Together these used 10 vCPU-hours."]}}